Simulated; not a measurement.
{"formula": "CsCoRuF6", "space_group": "P-1", "property": "orbital make-up of the electronic states", "method": {"name": "r²SCAN+U (U = 2.3 eV on Co), with Löwdin's projections of the states", "program": "our DFT code", "known_error": "In our tests on eleven compounds of Cr to Ni, VASP's U, which acts on other orbitals than our DFT code's, gave the d states 1 to 9 points more of the valence edge, in one made the lowest empty state another band's, and moved the d states' centre up by up to 0.4 eV and the anion's p down by up to 0.6 in the five where those were compared, while another choice of orbitals often changes a share by 10 to 60% of itself."}, "notes": ["Our DFT code projects the states on free atoms' orbitals, made orthogonal by Löwdin's method, and our own script averages over energy, so counts and shares are approximate.", "A shell's centre is the mean energy of the middle 80% of its filled states, over all its element's atoms, and its marks are the means around their 10% and 90% points. Its count includes its share of the bonds, so a formally empty shell has one too.", "What a shell has below the lowest energy that is counted, as in the 2s bands of N, O and F, is left out, so its count can be short.", "Energies are from the valence-band top, and states are counted down to −12 eV, or −17 for Cs 5p. A shell may have gaps between its marks, so its centre is a mean and needn't be a level. Weight in a distant band can pull a mark far out, and the centre too.", "The U lowers the filled states of the shell that it acts on and raises the empty ones, so these figures depend on its size.", "The shares of the highest filled and the lowest empty state are means over any states that are degenerate with them. Those within 0.3 eV can differ, since a flatter band nearby can outweigh that state.", "The rest of the states lies in shells that aren't named, such as most elements' outer s, or in no orbital, as between the atoms. Most metals' empty p shells aren't projected on, so their neighbours' counts and shares take in part of that weight.", "The empty d shell of Cs isn't projected on, so the other atoms' shares take in part of that weight.", "These states are calculated without spin–orbit coupling, which would split Cs 5p.", "The remaining notes are on the crystal's structure and ground state.", "The crystal's structure is within 0.1 Å of space group C2/m.", "r²SCAN+U can choose the wrong magnetic order, or give one to a crystal that really has none.", "With a U, an order of the d orbitals can distort a crystal far more than it really does."], "caution": "The crystal's structure or ground state is in some doubt; see the notes after the results.", "structure": {"cell": {"a": 7.388, "b": 7.417, "c": 7.42, "alpha": 60.23, "beta": 60.54, "gamma": 60.37}, "sites": [["Cs", "2i", 0.3796, 0.3702, 0.3677], ["Co", "1a", 0, 0, 0], ["Co", "1d", 0.5, 0, 0], ["Ru", "1b", 0, 0, 0.5], ["Ru", "1c", 0, 0.5, 0], ["F", "2i", 0.0625, 0.6715, 0.0851], ["F", "2i", 0.0656, 0.0827, 0.6713], ["F", "2i", 0.0905, 0.671, 0.6715], ["F", "2i", 0.3169, 0.93, 0.3271], ["F", "2i", 0.3175, 0.3275, 0.9319], ["F", "2i", 0.3187, 0.9288, 0.9327]], "relaxed_in": "r²SCAN+U (U = 2.3 eV on Co)", "starting_structure": "a calculated one from the Alexandria database"}, "values": {"filled_shells": {"Cs 5p": {"electrons_per_atom": 6.0, "centre_eV": -8.29, "lower_mark_eV": -8.5, "upper_mark_eV": -7.4}, "Co 3d": {"electrons_per_atom": 7.1, "centre_eV": -3.49, "lower_mark_eV": -6.8, "upper_mark_eV": -1.5}, "Ru 4d": {"electrons_per_atom": 6.0, "centre_eV": -2.5, "lower_mark_eV": -7.5, "upper_mark_eV": -0.3}, "F 2p": {"electrons_per_atom": 5.7, "centre_eV": -5.66, "lower_mark_eV": -7.5, "upper_mark_eV": -3.8}}, "shares_within_0.3_eV_of_the_valence_band_top_percent": {"Ru 4d": 78, "F 2p": 20, "Co 3d": 1, "the rest": 2}, "shares_within_0.3_eV_of_the_conduction_band_bottom_percent": {"Ru 4d": 83, "F 2p": 15, "the rest": 2}, "shares_of_the_highest_filled_state_percent": {"Ru 4d": 75, "F 2p": 22, "Co 3d": 1, "the rest": 2}, "shares_of_the_lowest_empty_state_percent": {"Ru 4d": 83, "F 2p": 14, "the rest": 2}, "other_spins_edge_below_the_valence_band_top_eV": 0.36, "other_spins_edge_above_the_conduction_band_bottom_eV": 0.93, "top_and_bottom_have_opposite_spins": false}, "ground_state": {"method": "r²SCAN+U", "program": "our DFT code", "energy_above_hull_meV_per_atom": 30, "magnetic_order": "ferrimagnetic", "kind_of_order_is_decided_in_this_method": false}, "notes_on_the_results": {"notes": ["The highest energy at which Cs 5p holds most of the states is −8.14 eV, with no empty range between that and the next filled states.", "The remaining notes are on the crystal's structure and ground state.", "The crystal's relaxation began in space group Imma with 18 atoms in the primitive cell, and didn't keep that symmetry.", "The magnetic order is undecided, since the lowest states are too close to rank with confidence.", "The electrons with a U may settle in several states, and this is the lowest that a search found in this cell.", "The crystal has moments on Ru, which has no U, and in our tests on such compounds the gap in r²SCAN+U was typically a third of HSE06's.", "The ground state leaves out spin–orbit coupling, which is strong on Ru, and can change or remove the moments, and with them the order and any gap."]}, "run_times": {"this_property": ["Our DFT code, r²SCAN+U single point with density of states (18 atoms, 5×5×5 k-mesh, 9×9×9 k-mesh for the density of states, spin-polarised): 6.2 min on 16 vCPUs (Intel Xeon)."]}}